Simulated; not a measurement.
{"formula": "BiTaO4", "space_group": "P-1", "property": "Seebeck coefficient against doping and temperature", "of": {"carriers": "electrons"}, "method": {"name": "Boltzmann equation at a constant relaxation time, on HSE06's bands with spin–orbit coupling, as our own script fitted them to its levels and r²SCAN's", "program": "The DFT code and BoltzTraP2 26.3.1"}, "notes": ["BoltzTraP2 interpolated the bands from 318 k-points that symmetry leaves distinct, and misses further points near the edges by about 1 meV.", "Each mass is that of one parabolic band with as many electrons and the same conductivity or Seebeck coefficient.", "The values without an axis are for grains of all orientations side by side. In so low a symmetry the axes are the conductivity's principal ones, which are found anew at each doping and temperature.", "While one sign of carrier conducts, the coefficient depends on how the relaxation time changes with energy, and not on its length. The second set of values has scattering in proportion to the density of states, which in doped crystals missed measurements by more, nearly always falling short, and sometimes had the wrong sign.", "The highest power factor is sought among the dopings of 10¹⁷ to 10²¹ per cm³ that give the coefficient the carriers' own sign, and leave the Fermi level within 0.5 eV of the gap.", "Doping only moves the Fermi level in the static crystal's bands, which is crude at 10²¹ per cm³. Phonon drag and polarons are left out, and whether the crystal can be so doped or so heated isn't calculated.", "The remaining notes are on the crystal's structure and ground state.", "A real form can lie above another if it is made at high pressure or temperature. DFT can also misrank two forms, as r²SCAN puts rutile above anatase, and hcp Co above bcc.", "With spin–orbit coupling a gap in r²SCAN is usually too narrow, so it needn't be nearer the real one than the gap without."], "caution": "Some of these results are doubtful; see the notes after them.", "values": {"net_doping_per_cm3": [1e+18, 1e+19, 1e+20, 1e+21], "seebeck_coefficient_microvolt_per_K": {"300 K": [-644, -446, -252, -82], "600 K": [-714, -515, -317, -122], "900 K": [-744, -546, -347, -148]}, "seebeck_coefficient_with_scattering_by_density_of_states_microvolt_per_K": {"300 K": [-586, -388, -198, -49], "600 K": [-673, -475, -279, -96], "900 K": [-716, -518, -320, -128]}, "seebeck_coefficient_by_axis_microvolt_per_K": {"best conducting": {"300 K": [-646, -448, -254, -78], "600 K": [-710, -511, -313, -115], "900 K": [-736, -537, -338, -136]}, "second": {"300 K": [-627, -429, -236, -75], "600 K": [-703, -505, -307, -117], "900 K": [-739, -541, -343, -148]}, "third": {"300 K": [-671, -473, -278, -101], "600 K": [-739, -541, -342, -145], "900 K": [-768, -570, -372, -171]}}, "conductivity_over_relaxation_time_1e18_per_ohm_m_s": {"300 K": [0.014, 0.14, 1.4, 11], "600 K": [0.011, 0.11, 1.1, 8.9], "900 K": [0.0084, 0.084, 0.83, 7.1]}, "conductivity_over_relaxation_time_by_axis_1e18_per_ohm_m_s": {"best conducting": {"300 K": [0.023, 0.23, 2.2, 18], "600 K": [0.017, 0.17, 1.7, 14], "900 K": [0.013, 0.13, 1.3, 11]}, "second": {"300 K": [0.013, 0.13, 1.3, 8.8], "600 K": [0.009, 0.09, 0.88, 6.9], "900 K": [0.0067, 0.067, 0.66, 5.5]}, "third": {"300 K": [0.0069, 0.069, 0.69, 6.7], "600 K": [0.0064, 0.064, 0.64, 5.9], "900 K": [0.0056, 0.056, 0.55, 5.1]}}, "fermi_level_above_the_conduction_band_bottom_eV": {"300 K": [-0.13, -0.07, -0.01, 0.09], "600 K": [-0.32, -0.2, -0.08, 0.07], "900 K": [-0.53, -0.35, -0.17, 0.03]}, "conductivity_mass_in_electron_masses": {"300 K": [1.9, 2.0, 2.0, 2.5], "600 K": [2.6, 2.6, 2.6, 3.2], "900 K": [3.4, 3.4, 3.4, 4.0]}, "seebeck_mass_in_electron_masses": {"300 K": [3.2, 3.2, 3.2, 2.9], "600 K": [2.7, 2.7, 2.7, 2.3], "900 K": [2.3, 2.3, 2.3, 2.0]}, "highest_power_factor_over_relaxation_time_1e10_W_per_m_K2_s": {"300 K": 11, "600 K": 16, "900 K": 17}, "doping_at_that_power_factor_per_cm3": {"300 K": 3e+20, "600 K": 5e+20, "900 K": 6e+20}, "seebeck_coefficient_at_that_power_factor_microvolt_per_K": {"300 K": -162, "600 K": -187, "900 K": -194}, "gap_of_these_bands_eV": 3.8}, "structure": {"cell": {"a": 5.59, "b": 7.694, "c": 7.805, "alpha": 102.68, "beta": 90.16, "gamma": 93.5}, "sites": [["Bi", "2i", 0.2136, 0.1664, 0.384], ["Bi", "2i", 0.2678, 0.1187, 0.8789], ["Ta", "2i", 0.2585, 0.675, 0.3097], ["Ta", "2i", 0.2752, 0.6568, 0.8083], ["O", "2i", 0.0449, 0.8479, 0.8551], ["O", "2i", 0.0629, 0.8928, 0.3271], ["O", "2i", 0.0575, 0.4556, 0.781], ["O", "2i", 0.2075, 0.6705, 0.5493], ["O", "2i", 0.3408, 0.6838, 0.0531], ["O", "2i", 0.4253, 0.4522, 0.2705], ["O", "2i", 0.4559, 0.1662, 0.6359], ["O", "2i", 0.4893, 0.1058, 0.1783]], "relaxed_in": "r²SCAN", "starting_structure": "a calculated one from the Materials Project"}, "ground_state": {"method": "r²SCAN", "program": "dft", "energy_above_hull_meV_per_atom": 9, "magnetic_order": "none"}, "notes_on_the_results": {"notes": ["The bands are r²SCAN's, corrected by a fit to HSE06's own levels at 37 k-points. Near the edges the fit misses a point that is left out of it by about 3 meV, on average.", "The bands have a gap of 3.80 eV, against a gap of 3.05 eV in r²SCAN with spin–orbit coupling.", "Within 0.3 eV of their bottom, the conduction bands have minima at a point near k = (0.17, 0.48, −0.13) (2 valleys), at Γ (one valley, 0.29 eV higher) and at a point near k = (0, 0.48, −0.21) (2 valleys, 0.30 eV higher). Here k is in the reciprocal axes of the conventional cell. Valleys with a barrier of under 15 meV between them count as one.", "The remaining notes are on the crystal's structure and ground state.", "The crystal lies 9 meV per atom above another structure of this formula, a measured one (COD 1532721) in space group Pnna.", "Without spin–orbit coupling, a wide gap in r²SCAN of an oxide of Bi is typically within about 10% of the measured edge of absorption."], "on_the_method": {"known_error": "In our only tests with gaps over 1 eV in r²SCAN, on three oxides and TiCoSb, whose gaps reach 2.2 eV, it fell short of all 14 measured coefficients, typically by a third."}}, "run_times": {"this_property": ["r²SCAN+SOC single point with band energies, 9 runs (24 atoms, 36 k-points): from 25 s (bands at 4 k-points) to 65 s (bands at 61 k-points) on 16 vCPUs (AMD EPYC), summing to 6.9 min.", "Gaussian-process model of a hybrid's correction to the bands, 3 runs: 2 s each on 4 vCPUs (Intel Xeon), summing to 6 s.", "HSE06+SOC single point with band energies, 4 runs (24 atoms, 12 k-points, light settings): from 90 s (bands at 6 k-points) to 2.0 min (bands at 9 k-points) on 32 vCPUs (AMD EPYC), summing to 7.0 min.", "BoltzTraP2, band interpolation and Boltzmann transport (24 atoms, 13 bands, 318 irreducible k-points): 5 s on 4 vCPUs (Intel Xeon).", "BoltzTraP2, band interpolation and search for valleys (24 atoms, 13 bands, 318 irreducible k-points): 3 s on 4 vCPUs (Intel Xeon).", "Together these used 5.6 vCPU-hours."]}}